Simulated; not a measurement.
{"formula": "SrFeF6", "space_group": "R-3m", "property": "band gap", "method": {"name": "HSE06, without phonons or spin–orbit coupling", "program": "dft", "known_error": "In our tests on 44 magnetic insulators of 3d metals, HSE06 missed the measured gap, mostly an edge of absorption, by 0.7 eV on average, and was usually too wide."}, "notes": ["The least direct gap is taken within one spin.", "HSE06 can hold up moments and open a false gap in a compound that is really a metal, as many with one d electron or a mixed valence are.", "Coordinates of k are in the reciprocal axes of the conventional cell.", "The remaining notes are on the crystal's structure and ground state.", "r²SCAN+U can choose the wrong magnetic order, or give one to a crystal that really has none."], "caution": "The crystal's structure or ground state is in some doubt; see the notes after the results.", "structure": {"cell": {"a": 7.169, "c": 6.764}, "sites": [["Sr", "3a", 0, 0, 0], ["Fe", "3b", 0, 0, 0.5], ["F", "18h", 0.1176, 0.8824, 0.6674]], "relaxed_in": "r²SCAN+U (U = 2.5 eV on Fe)", "starting_structure": "a calculated one, made by putting other elements into a structure from the Materials Project or the Crystallography Open Database and relaxing it with the learned potential PET-OMat"}, "values": {"band_gap_eV": 0.91, "gap_type": "indirect", "valence_top_at": "zone-boundary point k = (0.5, 0.5, 0)", "conduction_bottom_at": "Γ", "least_direct_gap_eV": 1.03, "least_direct_gap_at": "zone-boundary point k = (0.5, 0.5, 0)", "sizes_of_the_largest_moments_within_atomic_spheres_μB": {"Fe": 3.38, "F": 0.11}}, "ground_state": {"method": "r²SCAN+U", "program": "dft", "energy_above_hull_meV_per_atom": 11, "band_gap_eV": 0.0, "magnetic_order": "ferromagnetic", "kind_of_order_is_decided_in_this_method": false}, "notes_on_the_results": {"notes": ["Both edges belong to the majority spin.", "HSE06 was started in more than one way, since it can stay in whichever state of an open shell it begins with.", "The run that is given began from a filling of the orbitals that a search in PBEsol+U had found, from larger moments than r²SCAN+U's, with a U on the d or f orbitals in its semilocal first stage alone.", "It ends 19 meV per atom below the state that HSE06 reaches from r²SCAN+U's moments alone, on the same structure.", "Its orbitals have less symmetry than the structure, which wasn't relaxed in that state.", "A distortion would probably widen the gap, and an edge may lie at only some of the k-points that the structure makes equivalent.", "The structure was relaxed as a metal's, since r²SCAN+U leaves it no gap.", "The remaining notes are on the crystal's structure and ground state.", "The crystal lies 11 meV per atom above another structure of this formula, one built by analogy in space group P-1.", "The magnetic order is undecided, since the lowest states are too close to rank with confidence.", "The Fe ions lie on a symmetry axis and, by a rough count from the net moment, may have their d level partly filled. Uniform strains that split it led to no clearly lower state, but no run started from a Jahn–Teller distortion that alternates from ion to ion. So r²SCAN+U could have missed a gap that needs such a distortion, or an order of the orbitals or charges.", "The crystal comes out as a metal with its U, which suits insulators: a U favours moments, and an order of charges or orbitals that would open a gap can be missed."]}, "run_times": {"this_property": ["HSE06 single point with band energies, 8 runs (8 atoms, 175 k-points, spin-polarised): from 1.9 min (bands at 6 k-points) to 15 min (bands at 5 k-points) on 16 vCPUs, summing to 49 min.", "PBEsol+U single point, 7 runs (8 atoms, 3×3×3 k-mesh, spin-polarised): 4 to 12 s each on 4 vCPUs, summing to 50 s.", "PBEsol+U single point (8 atoms, 3×3×3 k-mesh, spin-polarised): 11 s on 16 vCPUs (Intel Xeon).", "PBEsol+U search for the lowest filling of the orbitals, 2 runs (8 atoms, 3×3×3 k-mesh, spin-polarised, light settings): 4 to 21 s each on 4 vCPUs.", "Together these used 13 vCPU-hours."]}}